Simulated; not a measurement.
{"formula": "Zr4GeSb", "space_group": "P4/mcc", "property": "orbital make-up of the electronic states", "method": {"name": "r²SCAN, with Löwdin's projections of the states", "program": "our DFT code", "known_error": "In our tests on 61 crystals, our DFT code and VASP agreed within 0.05 eV on a centre and 1 point on a share nine times in ten, but another choice of orbitals often changes a share by 10 to 60% of itself, and typically moves a centre by 0.1 eV, or by 0.3 for an early metal's d and 0.7 for a metal's p."}, "notes": ["Our DFT code projects the states on free atoms' orbitals, made orthogonal by Löwdin's method, and our own script averages over energy, so counts and shares are approximate.", "A shell's centre is the mean energy of the middle 80% of its filled states, over all its element's atoms, and its marks are the means around their 10% and 90% points. Its count includes its share of the bonds, so a formally empty shell has one too.", "Energies are from the Fermi level, and states are counted down to −17 eV. A shell may have gaps between its marks, so its centre is a mean and needn't be a level. Weight in a distant band can pull a mark far out, and the centre too.", "Densities of states are of both spins, and are converged to about 5%, except beside narrow peaks and in dips. Those at the Fermi level are averaged over about 0.1 eV, so beside a steep edge they take in its tail.", "The rest of the states lies in shells that aren't named, such as most elements' outer s, or in no orbital, as between the atoms. Most metals' empty p shells aren't projected on, so their neighbours' counts and shares take in part of that weight.", "These states are calculated without spin–orbit coupling, which would split Sb 5p."], "values": {"filled_shells": {"Zr 4d": {"electrons_per_atom": 3.1, "centre_eV": -1.66, "lower_mark_eV": -4.8, "upper_mark_eV": -0.6}, "Ge 4s": {"electrons_per_atom": 1.3, "centre_eV": -9.12, "lower_mark_eV": -10.5, "upper_mark_eV": -5.6}, "Ge 4p": {"electrons_per_atom": 3.0, "centre_eV": -3.09, "lower_mark_eV": -5.7, "upper_mark_eV": -1.4}, "Sb 5s": {"electrons_per_atom": 1.5, "centre_eV": -10.7, "lower_mark_eV": -12.5, "upper_mark_eV": -5.8}, "Sb 5p": {"electrons_per_atom": 3.5, "centre_eV": -4.19, "lower_mark_eV": -7.2, "upper_mark_eV": -2.1}}, "states_at_the_fermi_level_per_eV_per_atom": 0.39, "mean_states_per_eV_per_atom_in_ranges_from_the_fermi_level": {"−1.5 to 0 eV": 0.95, "−0.3 to 0 eV": 0.31, "0 to 0.3 eV": 0.55, "0 to 1.5 eV": 0.68}, "shares_at_the_fermi_level_percent": {"Zr 4d": 82, "Ge 4p": 3, "Sb 5p": 3, "the rest": 11}, "states_at_the_fermi_level_per_eV_per_atom_of_its_element": {"Zr 4d": 0.48, "Ge 4s": 0.006, "Ge 4p": 0.081, "Sb 5s": 0.007, "Sb 5p": 0.069}}, "structure": {"cell": {"a": 6.736, "c": 5.657}, "sites": [["Zr", "8m", 0.1452, 0.3359, 0], ["Ge", "2a", 0, 0, 0.25], ["Sb", "2c", 0.5, 0.5, 0.25]], "relaxed_in": "r²SCAN", "starting_structure": "a calculated one from the Alexandria database"}, "ground_state": {"method": "r²SCAN", "program": "our DFT code", "energy_above_hull_meV_per_atom": 86, "magnetic_order": "none"}, "notes_on_the_results": {"notes": ["Within 1.5 eV of the Fermi level the density of states, per eV and atom and averaged over about 0.1 eV, is highest (1.69) at −1.05 eV. It stays above half of that from −1.68 to −0.63 eV, which reaches beyond those 1.5 eV. Within 1.5 eV of the Fermi level it is lowest (0.29) at −0.15 eV."]}, "run_times": {"this_property": ["Our DFT code, r²SCAN single point with density of states (12 atoms, 252 k-points, 1,200-point k-mesh for the density of states): 21 s on 16 vCPUs (AMD EPYC)."]}}